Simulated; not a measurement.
{"formula": "Rb2Ag2ZrSe4", "space_group": "C222", "property": "refractive index and optical absorption", "method": {"name": "r²SCAN+rVV10 by independent particles, moved to HSE06's gap, without excitons, local fields, phonons or spin–orbit coupling", "program": "dft", "known_error": "In our tests on 54 crystals with direct gaps over 1.2 eV, it missed the refractive index measured below the gap by 3% on average, while Abbe numbers were about a quarter too high, and absorption near the edge was often only half the measured."}, "notes": ["The onsets share the error of HSE06's gap. In our tests on nine compounds of Cu with an early transition metal, HSE06 was usually too wide, by 0.3 eV on average, and in two such oxides of Ag it was within 0.25.", "Coordinates of k are in the reciprocal axes of the conventional cell.", "The remaining notes are on the crystal's structure and ground state.", "r²SCAN+rVV10 puts Cu's and Ag's filled d levels too high, so such a compound's gap is typically 0.6 to 1.1 eV too narrow, and can close."], "values": {"refractive_index_at_long_wavelengths": 2.31, "electronic_permittivity": 5.32, "refractive_index_at_589_nm": 2.47, "refractive_index_at_589_nm_by_polarisation": {"along a": 2.49, "along b": 2.46, "along c": 2.47}, "birefringence_at_long_wavelengths": 0.029, "birefringence_at_589_nm": 0.025, "abbe_number": 9.3, "onset_of_direct_absorption_at_1_per_μm_eV": 2.97, "onset_above_band_gap_eV": 0.41, "onset_of_direct_absorption_at_10_per_μm_eV": 3.35, "direct_absorption_at_589_nm_per_μm": 0, "efficiency_of_an_ideal_solar_cell_0.5_μm_thick_by_direct_absorption_percent": 4.4}, "structure": {"cell": {"a": 6.198, "b": 13.834, "c": 6.181}, "sites": [["Rb", "4k", 0.25, 0.25, 0.2655], ["Ag", "2a", 0, 0, 0], ["Ag", "2c", 0.5, 0, 0.5], ["Zr", "2b", 0, 0.5, 0], ["Se", "8l", 0.2344, 0.3899, 0.7665]], "relaxed_in": "r²SCAN+rVV10", "starting_structure": "a calculated one, made by putting other elements into a structure from the Materials Project or the Crystallography Open Database and relaxing it with the learned potential PET-OMat"}, "ground_state": {"method": "r²SCAN+rVV10", "program": "dft", "energy_above_hull_meV_per_atom": 0, "magnetic_order": "none"}, "notes_on_the_results": {"notes": ["Every transition is moved up by 0.54 eV, which makes the least direct gap 2.87 eV, as in HSE06. The band gap in HSE06 is 2.55 eV, and without phonons nothing is absorbed between the two.", "The transition across r²SCAN+rVV10's least direct gap, at the zone-boundary point k = (0, 0, 0.5), is weak: its Kane energy 2|p|²/m is 0.30 eV, as a mean over polarisations (0.90 along a, 0.00 along b and 0.00 along c). The first transition at that point whose mean Kane energy is 1 eV or more lies 1.50 eV higher.", "Some polarisation reaches 1 per μm at 2.90 eV, and at 3.25 eV all of them do, a spread of 0.34 eV. By axis, it is first reached at 2.90 eV along a, 2.96 eV along b and 3.25 eV along c.", "Up to 10 eV, the mean ε₂, smoothed by 0.1 eV, has peaks of 8.3 at 4.2 eV and 5.3 at 7.6 eV.", "Sunlight (AM1.5G) offers 5.6 mA/cm² above the band gap of 2.55 eV, of which a film 500 nm thick on a mirror, with no reflection at its front, absorbs 2.2 by direct transitions. With only the radiative loss of a perfect absorber with that gap, a film's efficiency would be 4.4%. With so indirect a gap a real film also absorbs with a phonon's help, as silicon does, and could be far more efficient."]}, "run_times": {"this_property": ["HSE06 single point with band energies (9 atoms, 36 k-points, bands at 4 k-points): 23 s on 16 vCPUs (AMD EPYC).", "r²SCAN+rVV10 single point with independent-particle optics (9 atoms, 64 k-points, 32-point k-mesh for the optics, 118 bands, k·p interpolation between the k-points): 49 s on 4 vCPUs (AMD EPYC).", "r²SCAN+rVV10 single point with independent-particle optics (9 atoms, 64 k-points, 1 k-point for the optics, 23 empty bands): 37 s on 4 vCPUs (AMD EPYC).", "Together these used 12 vCPU-minutes."]}}